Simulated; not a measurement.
{"formula": "Fr2NbSCl5", "space_group": "I4mm", "property": "band gap under pressure", "method": {"name": "r²SCAN+rVV10, from cells of slightly less and more volume with the shape and atoms relaxed, at 0 K", "program": "dft", "known_error": "In our tests of r²SCAN on nine mostly stiff crystals without moments, the gap's dE/d ln V was on average 1.0 eV from the measured one and its dE/dP 7 meV per GPa, though a soft crystal's error per GPa can be many times that."}, "notes": ["The slopes leave out spin–orbit coupling, which can change them.", "The remaining notes are on the crystal's structure and ground state.", "Nearly all the compounds of Fr from which the hull is built are copies of like elements' compounds, so a missing competing phase is likelier than usual.", "The gap of a halide in r²SCAN+rVV10 is typically 25 to 35% too narrow, by our tests."], "caution": "Some of these results are doubtful; see the notes after them.", "structure": {"cell": {"a": 7.284, "c": 10.531}, "sites": [["Fr", "4b", 0, 0.5, 0], ["Nb", "2a", 0, 0, 0.2294], ["S", "2a", 0, 0, 0.021], ["Cl", "2a", 0, 0, 0.4767], ["Cl", "8c", 0.2339, 0.2339, 0.2525]], "relaxed_in": "r²SCAN+rVV10", "starting_structure": "a guess, made by putting other elements into another crystal's structure, with its cell estimated from like compounds, by learned potentials and a fit to DFT's volumes"}, "values": {"gap_slope_with_pressure_meV_per_GPa": -53.3, "gap_slope_with_log_volume_eV": 0.8, "least_direct_gap_slope_with_log_volume_eV": 0.7, "hydrostatic_bulk_modulus_GPa": 15.1}, "ground_state": {"method": "r²SCAN+rVV10", "program": "dft", "energy_above_hull_meV_per_atom": 0, "band_gap_eV": 2.21, "band_gap_with_spin_orbit_eV": 2.18, "magnetic_order": "none"}, "notes_on_the_results": {"notes": ["With 2% less and more volume (steps of 0.02 in ln V), and the shape and atoms relaxed, the pressure changes by +0.32 and −0.28 GPa, which is a bulk modulus of 15.1 GPa. Each 1% of volume changes a by 0.32% and c by 0.37%.", "The r²SCAN+rVV10 gap changes by −17 meV when squeezed and by +16 meV when stretched, so dE/d ln V is 0.80 eV and dE/dP is −53.3 meV per GPa.", "The least direct gap changes by −15 meV when squeezed and by +13 meV when stretched, so its dE/d ln V is 0.70 eV and its dE/dP is −46.4 meV per GPa.", "A slope of under 1 eV in the volume is within the method's error, so even its sign is unsure."]}, "run_times": {"this_property": ["r²SCAN+rVV10 relaxation in a fixed cell, 5 runs (9 atoms, 5×5×5 k-mesh): from 10 s (1 step) to 90 s (6 steps) on 16 vCPUs, summing to 2.9 min.", "r²SCAN+rVV10 single point with band energies, 3 runs (9 atoms, 75 k-points, bands at 33 k-points): 26 to 27 s each on 4 vCPUs (AMD EPYC), summing to 79 s.", "Together these used 51 vCPU-minutes."]}}